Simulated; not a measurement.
{"formula": "Cu2Al2Te3S", "space_group": "C2", "property": "piezoelectric response", "method": {"name": "r²SCAN+rVV10, from the Berry phases and stresses of strained cells, the Born charges and the vibrations at Γ, at 0 K, with the response to a field in r²SCAN", "program": "dft", "known_error": "In our tests of r²SCAN on three crystals like wurtzite, d₃₃ was 2 to 20% from the measured one, and a soft crystal's coefficients, or those whose electrons' and atoms' parts largely cancel, can be much further off."}, "notes": ["The coefficients are the independent ones of one domain, in Voigt's notation, with x along a and y in the plane of a and b. e is for a held strain, and d for a free crystal.", "The values leave out spin–orbit coupling.", "The remaining notes are on the crystal's structure and ground state.", "r²SCAN+rVV10 puts Cu's and Ag's filled d levels too high, so such a compound's gap is typically 0.6 to 1.1 eV too narrow, and can close."], "values": {"largest_longitudinal_e_C_per_m2": 0.1, "largest_longitudinal_d_pC_per_N": 1.2, "largest_shear_d_pC_per_N": 1.8, "size_of_hydrostatic_d_pC_per_N": 0.9, "largest_longitudinal_g_mV_m_per_N": 14.4, "largest_thickness_coupling_k2_percent": 0.1, "largest_shear_thickness_coupling_k2_percent": 0.1, "largest_clamped_film_e31f_C_per_m2": 0.05, "largest_harvesting_figure_GPa": 0.0, "e_C_per_m2": {"e14": -0.03, "e16": 0.02, "e21": 0.03, "e22": 0.08, "e23": 0.06, "e25": -0.02, "e34": 0.06, "e36": -0.01}, "d_pC_per_N": {"d14": -0.8, "d16": 0.5, "d21": -0.5, "d22": 1.1, "d23": 0.3, "d25": -1.3, "d34": 1.6, "d36": -0.1}, "elastic_constants_GPa": {"C11": 105, "C12": 52.3, "C13": 40.1, "C22": 87.8, "C23": 52.3, "C33": 103, "C44": 38.3, "C55": 26.6, "C66": 41.2, "C15": -11.1, "C25": 1.4, "C35": 9.6, "C46": 0.1}}, "structure": {"cell": {"a": 12.879, "b": 5.823, "c": 5.836, "beta": 116.21}, "sites": [["Cu", "4c", 0.1137, 0, 0.8369], ["Al", "4c", 0.1178, 0.4522, 0.387], ["Te", "2a", 0, 0.7277, 0], ["Te", "4c", 0.2496, 0.7212, 0.7611], ["S", "2b", 0, 0.229, 0.5]], "relaxed_in": "r²SCAN+rVV10", "starting_structure": "a calculated one from the Open Quantum Materials Database"}, "ground_state": {"method": "r²SCAN+rVV10", "program": "dft", "energy_above_hull_meV_per_atom": 33, "magnetic_order": "none"}, "notes_on_the_results": {"notes": ["The longitudinal e is largest in size along (x, y, z) = (−0.27, 0.75, 0.61), at +0.10 C/m². Of that, +0.01 comes from the electrons with the atoms held, and +0.09 from the atoms' shifts, to which the vibration at 289 cm⁻¹ (81% Al and 17% Te, by kinetic energy) gives +0.13.", "A plate's most nearly longitudinal thickness vibration has a coupling k² of up to 0.1%, with the plate's normal along (x, y, z) = (−0.25, 0.78, 0.57). Along it, the static permittivity with the cell held is 9.7, and the stiffness against stretching is 108 GPa. A shear thickness vibration's k² is up to 0.1%, with the normal along (x, y, z) = (−0.33, 0.00, 0.94). Its motion is along (x, y, z) = (0.00, 1.00, 0.00), with an e of 0.07 C/m² in size and a stiffness at zero field of 38.6 GPa. The static permittivity along that normal is 9.9.", "In a film that its substrate holds in the plane, the transverse coefficient e₃₁,f, which is the charge on its faces for a stretch in the plane, is up to 0.05 C/m² in size, with the film's normal along (x, y, z) = (−0.59, 0.44, 0.68). The harvesting figure e₃₁,f²/ε is under 0.1 GPa.", "In size, the largest longitudinal d is 1.2 pC/N, along (x, y, z) = (−0.26, 0.77, 0.58). The largest voltage coefficient g of a plate with electrodes on its faces, which is d over the free crystal's permittivity, both along its normal, is 14.4 mV m/N, along (x, y, z) = (−0.26, 0.78, 0.57). The largest shear coefficient of any cut is 1.8 pC/N in size, with the field along (x, y, z) = (−0.33, 0.00, 0.94), and the shear in a plane that contains the field. The hydrostatic coefficient, which is the polarisation that an equal pressure on all sides gives, is 0.9 pC/N in size. For a field along the polar axis, in whichever sense gives the larger result, the least of the three principal strain coefficients is −0.9 pC/N."]}, "run_times": {"this_property": ["r²SCAN+rVV10 finite-difference Γ-point phonons with their ground state (8 atoms, 128 k-points): 2.1 min on 16 vCPUs (AMD EPYC).", "r²SCAN DFPT permittivity and Born charges with their ground state (8 atoms, 128 k-points, further k-points of its own for the field's response): 69 s on 16 vCPUs (AMD EPYC).", "r²SCAN+rVV10 single point with Berry-phase polarisation, 5 runs (8 atoms, 6×6×6 k-mesh): 79 to 87 s each on 4 vCPUs (AMD EPYC), summing to 6.8 min.", "r²SCAN+rVV10 single point with Berry-phase polarisation, 4 runs (8 atoms, 6×6×6 k-mesh): 44 to 47 s each on 16 vCPUs (AMD EPYC), summing to 3.0 min.", "Together these used 2.1 vCPU-hours."]}}